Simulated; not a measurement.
{"material": "amorphous SiO₂/largely crystalline HfO₂ with an oxide layer of 75% Mo and 25% Ti", "family": "dipole layers between amorphous silica and largely crystalline hafnia", "design": {"dopant": "Mo", "codopant": "Ti", "share": 25}, "added_cations_1e14_per_cm2": {"Mo": 5.44, "Ti": 1.81}, "method": "Learned potentials made this structure. NEP89 quenched the two films, and PET-MAD relaxed them, and then, with every mass set to 25 u, melted the middle of the stack at 5000 K, held it at 3200 K for 4.5 ps, cooled it to 1400 K in 9 ps and then to 100 K, and relaxed it. r²SCAN at 500 eV (PAW, Γ point, dipole correction) then relaxed it for up to 12 steps, towards 0.12 eV/Å. Atoms tagged 0 stayed where the potentials put them, and those tagged 2 moved as one body. The undoped stacks' and crystalline oxides' values were calculated beforehand in the DFT code, with the same PAW files. A threshold shift is the vacuum step of a blank, which is the same stack with a layer of HfO₂, less this stack's.", "check_against_measurements": "This method missed its check: for six elements, differences between mean shifts were 0.32 V off, where 0.25 was allowed and predicting no change gives 0.44. That supports a large change's direction, and not its size. The other quantities are unchecked. No measured shift was compared for Mo. Measured with Ti alone, in other stacks: about +0.25 V for 1 nm of its oxide (Maeng et al., Applied Physics Letters 96, 082905, 2010).", "limits": "There is no silicon channel, gate metal or fixed charge, and the layer was put at the interface by hand. The potentials have no explicit long-range electrostatics. PET-MAD's energies favour large dipoles more than r²SCAN's do, so it probably exaggerates differences between layers. The slab's free faces can set its gap. The melt's height is fixed by an assumed volume for each oxide, which the added thickness mostly repeats.", "note": "This is one small glass. Its step scatters from glass to glass by 0.6 to 1.2 V, depending on the layer, so only the mean of many is a prediction. A state's shares are as the DFT code divides it among the atoms, and another division would give other shares.", "zero_of_the_shifts": "The blank only adds HfO₂ to HfO₂, which should shift nothing, yet its vacuum step lies 0.26 ± 0.05 V from that of the stack with no layer, for an unknown cause. So the zero of these shifts is unsure by about that much, and those from the blank were mostly more negative than the measured ones.", "threshold_shift_of_all_cells_V": {"mean": -0.298, "standard_error": 0.073, "cells": 119, "mean_from_the_stack_with_no_layer": -0.015}, "r2SCAN": {"vacuum_step_hafnia_less_silica_eV": -2.337, "slab_gap_eV": 1.908, "highest_filled_state_shares": {"Si": 0.03, "O": 0.96, "Hf": 0.0, "Ti": 0.0, "Mo": 0.01}, "lowest_empty_state_shares": {"Si": 0.01, "O": 0.38, "Hf": 0.01, "Ti": 0.0, "Mo": 0.6}, "threshold_shift_V": 0.797, "largest_force_left_eV_per_angstrom": 0.088, "dopants": {"Mo": {"effective_coordination_number": 4.6, "oxygen_bond_angstrom": 1.839, "share_of_its_oxygens_on_Si": 0.18, "share_of_its_oxygens_on_Hf": 0.54}, "Ti": {"effective_coordination_number": 3.86, "oxygen_bond_angstrom": 1.852, "share_of_its_oxygens_on_Si": 0.22, "share_of_its_oxygens_on_Hf": 0.67}}, "Si_O_Si_bridges": 43, "oxygens_on_one_Si": 10, "O_O_bonds": 0}, "structure_from_the_learned_potentials": {"cell_angstrom": [10.5, 10.5, 31.0], "elements": "Si O Si O O O O Si Si Si O Si Si O O O O O Si O O O Si Si O O Si O O Si Si O Si O O O O O Si O O Si O O O O O Si Si O O O O Si Si O O O O O O Si Si O O O O Si O Si O O O Hf Hf O Hf Hf O Hf Hf O O O O O O O O O Hf Hf Hf O O O O O O O Hf Hf Hf Hf O O O O Hf O O O Hf O O Hf O O O O O Hf O O O O O Hf O O O O Hf O Hf Hf Hf Hf O O O O O Hf Ti O O O O O O Mo O O Mo O Mo O O O O O O Mo O O Mo Ti O O O O Mo O", "tags": "111110010000110110011101010101100001001110000101001011000001110010111011222111211211211111222111121211121212111112122212112122121112111112111221111111111111111111111111111111", "positions_angstrom": [[6.381, 6.597, 9.929], [5.62, 0.084, 19.096], [2.017, 4.148, 10.767], [4.054, 1.042, 12.388], [7.002, 0.632, 9.591], [4.228, 0.771, 6.229], [3.615, 0.023, 8.583], [10.242, 6.049, 10.356], [8.544, 1.323, 6.345], [1.654, 8.799, 6.849], [7.317, 7.693, 6.326], [6.32, 3.353, 6.381], [7.663, 4.314, 11.041], [7.248, 3.079, 10.117], [10.498, 6.438, 8.77], [6.408, 5.35, 10.974], [8.877, 5.182, 10.436], [3.289, 8.769, 6.68], [4.272, 9.977, 7.198], [7.078, 7.824, 10.709], [0.569, 9.65, 12.285], [6.586, 7.963, 13.435], [1.027, 1.058, 6.06], [6.221, 2.071, 9.394], [3.034, 5.487, 8.246], [4.722, 2.041, 10.095], [7.544, 6.204, 6.968], [10.315, 7.448, 11.129], [8.376, 9.32, 8.209], [5.447, 0.434, 12.902], [8.104, 2.205, 13.2], [3.107, 3.1, 7.355], [0.102, 6.146, 7.19], [7.594, 2.522, 5.796], [7.888, 10.376, 5.929], [9.257, 1.271, 12.494], [9.104, 5.886, 6.661], [1.35, 9.315, 8.391], [3.41, 1.664, 11.042], [9.636, 0.033, 10.253], [0.763, 5.049, 11.197], [2.081, 4.222, 7.89], [1.308, 1.248, 7.666], [0.946, 4.78, 6.883], [2.177, 1.953, 5.282], [2.513, 2.894, 11.632], [8.712, 1.345, 7.989], [7.037, 8.705, 12.044], [7.343, 9.203, 6.929], [6.665, 4.953, 6.388], [6.616, 1.531, 13.135], [1.139, 9.95, 5.802], [5.943, 9.861, 11.81], [3.395, 6.258, 9.646], [8.544, 0.18, 9.113], [5.803, 9.532, 7.321], [6.145, 2.661, 7.859], [0.892, 7.412, 6.54], [7.179, 6.339, 8.547], [0.258, 6.554, 17.533], [1.534, 3.634, 9.288], [9.648, 10.314, 11.885], [2.012, 0.276, 8.777], [4.918, 3.121, 5.544], [3.366, 5.056, 10.729], [10.025, 1.533, 5.7], [2.169, 0.845, 10.287], [10.474, 7.895, 16.665], [4.845, 6.95, 9.562], [3.613, 2.255, 6.055], [2.276, 7.31, 10.191], [8.478, 9.317, 12.35], [2.015, 9.677, 23.869], [9.021, 8.006, 25.0], [0.282, 5.569, 23.391], [8.208, 0.123, 18.622], [9.042, 2.695, 22.833], [7.425, 4.583, 20.001], [9.031, 4.579, 23.897], [7.74, 8.845, 18.328], [5.384, 7.242, 20.745], [7.272, 6.76, 25.127], [9.749, 3.117, 17.675], [7.464, 1.254, 22.633], [5.52, 1.613, 24.574], [1.132, 9.032, 17.1], [6.992, 8.553, 20.337], [3.301, 3.284, 15.483], [9.357, 2.047, 20.722], [3.049, 8.955, 12.012], [3.762, 0.278, 24.406], [7.264, 0.277, 24.418], [5.519, 8.014, 24.993], [4.141, 8.838, 21.207], [3.768, 3.648, 22.129], [5.632, 1.397, 21.155], [0.231, 1.107, 22.634], [3.774, 9.2, 25.71], [3.856, 4.292, 17.932], [9.022, 1.609, 24.59], [0.257, 6.17, 19.473], [0.227, 3.006, 19.381], [3.972, 0.45, 20.444], [3.782, 5.572, 23.39], [3.544, 6.223, 21.418], [2.021, 1.613, 24.572], [7.408, 6.29, 21.423], [2.01, 7.107, 23.193], [3.054, 7.833, 17.823], [3.639, 1.149, 22.562], [1.492, 2.034, 20.809], [0.339, 0.54, 19.033], [1.998, 2.657, 22.778], [5.532, 4.586, 23.887], [0.247, 6.469, 21.5], [0.261, 0.275, 24.417], [5.512, 7.106, 23.187], [3.772, 6.758, 25.13], [4.172, 8.847, 16.373], [0.267, 9.195, 25.718], [3.104, 0.723, 16.515], [7.462, 1.057, 20.227], [7.261, 9.198, 25.718], [4.674, 7.335, 18.864], [2.031, 4.583, 23.888], [0.272, 6.755, 25.136], [7.297, 3.722, 22.132], [7.287, 5.57, 23.389], [0.277, 3.688, 22.421], [2.076, 10.145, 20.88], [0.293, 8.946, 21.579], [5.521, 9.678, 23.858], [10.056, 3.142, 15.778], [1.908, 7.473, 19.509], [3.642, 4.215, 20.002], [8.857, 8.062, 21.333], [5.56, 2.579, 22.774], [2.018, 8.009, 24.998], [8.975, 8.42, 16.846], [8.68, 4.966, 15.786], [9.482, 4.618, 19.863], [9.025, 7.102, 23.192], [9.015, 9.673, 23.872], [2.224, 8.071, 21.388], [1.368, 0.481, 17.141], [8.578, 2.444, 14.706], [8.018, 3.678, 12.485], [1.775, 2.432, 17.773], [3.378, 9.888, 18.572], [6.09, 4.172, 16.171], [0.278, 7.432, 15.142], [3.492, 2.766, 17.058], [6.37, 7.021, 15.88], [7.364, 5.706, 18.254], [1.616, 8.074, 11.833], [1.795, 6.846, 13.106], [5.354, 8.263, 14.837], [8.967, 10.158, 21.004], [4.14, 7.341, 14.186], [7.157, 2.794, 19.378], [9.256, 7.648, 19.458], [0.398, 1.201, 15.913], [5.183, 1.727, 17.031], [7.15, 5.439, 16.473], [0.836, 4.534, 15.089], [5.451, 5.074, 20.22], [4.858, 10.458, 17.403], [1.562, 6.174, 14.943], [3.788, 2.282, 19.553], [2.678, 6.554, 16.317], [5.212, 10.071, 14.288], [1.618, 4.557, 19.624], [0.288, 0.29, 20.822], [6.38, 9.616, 16.858]]}, "structure_after_r2SCAN": {"cell_angstrom": [10.5, 10.5, 31.0], "elements": "Si O Si O O O O Si Si Si O Si Si O O O O O Si O O O Si Si O O Si O O Si Si O Si O O O O O Si O O Si O O O O O Si Si O O O O Si Si O O O O O O Si Si O O O O Si O Si O O O Hf Hf O Hf Hf O Hf Hf O O O O O O O O O Hf Hf Hf O O O O O O O Hf Hf Hf Hf O O O O Hf O O O Hf O O Hf O O O O O Hf O O O O O Hf O O O O Hf O Hf Hf Hf Hf O O O O O Hf Ti O O O O O O Mo O O Mo O Mo O O O O O O Mo O O Mo Ti O O O O Mo O", "tags": "111110010000110110011101010101100001001110000101001011000001110010111011222111211211211111222111121211121212111112122212112122121112111112111221111111111111111111111111111111", "positions_angstrom": [[6.363, 6.615, 9.918], [5.425, 0.264, 19.109], [2.002, 4.175, 10.761], [4.022, 1.093, 12.38], [7.007, 0.644, 9.602], [4.228, 0.771, 6.229], [3.615, 0.023, 8.583], [10.236, 6.08, 10.353], [8.544, 1.323, 6.345], [1.654, 8.799, 6.849], [7.317, 7.693, 6.326], [6.32, 3.353, 6.381], [7.65, 4.348, 11.022], [7.252, 3.099, 10.11], [10.498, 6.438, 8.77], [6.382, 5.363, 10.954], [8.861, 5.234, 10.448], [3.289, 8.769, 6.68], [4.272, 9.977, 7.198], [7.024, 7.838, 10.744], [0.559, 9.704, 12.282], [6.514, 8.088, 13.476], [1.027, 1.058, 6.06], [6.224, 2.084, 9.392], [3.034, 5.487, 8.246], [4.717, 2.067, 10.086], [7.544, 6.204, 6.968], [10.322, 7.484, 11.12], [8.376, 9.32, 8.209], [5.425, 0.52, 12.878], [8.081, 2.265, 13.186], [3.107, 3.1, 7.355], [0.102, 6.146, 7.19], [7.594, 2.522, 5.796], [7.888, 10.376, 5.929], [9.224, 1.298, 12.515], [9.104, 5.886, 6.661], [1.35, 9.315, 8.391], [3.393, 1.7, 11.02], [9.632, 0.06, 10.259], [0.75, 5.076, 11.194], [2.081, 4.222, 7.89], [1.308, 1.248, 7.666], [0.946, 4.78, 6.883], [2.177, 1.953, 5.282], [2.495, 2.922, 11.625], [8.712, 1.345, 7.989], [7.009, 8.755, 12.051], [7.343, 9.203, 6.929], [6.665, 4.953, 6.388], [6.588, 1.612, 13.108], [1.139, 9.95, 5.802], [5.935, 9.927, 11.816], [3.385, 6.278, 9.638], [8.544, 0.18, 9.113], [5.803, 9.532, 7.321], [6.145, 2.661, 7.859], [0.892, 7.412, 6.54], [7.179, 6.339, 8.547], [0.123, 6.756, 17.533], [1.529, 3.647, 9.288], [9.625, 10.352, 11.886], [2.012, 0.276, 8.777], [4.918, 3.121, 5.544], [3.35, 5.084, 10.728], [10.025, 1.533, 5.7], [2.162, 0.857, 10.284], [10.357, 8.096, 16.655], [4.833, 6.969, 9.537], [3.613, 2.255, 6.055], [2.275, 7.337, 10.196], [8.466, 9.333, 12.341], [1.871, 9.871, 23.879], [8.877, 8.199, 25.009], [0.138, 5.763, 23.401], [8.021, 0.272, 18.639], [8.905, 2.884, 22.841], [7.293, 4.768, 20.036], [8.886, 4.773, 23.906], [7.586, 8.988, 18.315], [5.233, 7.454, 20.726], [7.128, 6.954, 25.137], [9.636, 3.273, 17.683], [7.312, 1.463, 22.657], [5.375, 1.807, 24.583], [1.032, 9.208, 17.102], [6.852, 8.748, 20.341], [3.201, 3.494, 15.524], [9.234, 2.208, 20.737], [3.059, 8.99, 11.995], [3.618, 0.472, 24.416], [7.119, 0.471, 24.428], [5.374, 8.208, 25.003], [3.983, 9.032, 21.21], [3.628, 3.846, 22.149], [5.484, 1.532, 21.19], [0.082, 1.309, 22.649], [3.63, 9.394, 25.719], [3.705, 4.536, 17.963], [8.878, 1.803, 24.599], [0.114, 6.354, 19.469], [0.101, 3.179, 19.382], [3.79, 0.666, 20.45], [3.638, 5.766, 23.399], [3.397, 6.409, 21.427], [1.877, 1.807, 24.581], [7.281, 6.478, 21.441], [1.866, 7.3, 23.202], [2.894, 8.037, 17.793], [3.486, 1.348, 22.579], [1.35, 2.2, 20.83], [0.205, 0.756, 19.05], [1.853, 2.848, 22.789], [5.388, 4.78, 23.896], [0.108, 6.667, 21.501], [0.117, 0.469, 24.426], [5.368, 7.299, 23.197], [3.627, 6.952, 25.14], [4.048, 9.036, 16.384], [0.123, 9.389, 25.728], [3.028, 0.908, 16.489], [7.305, 1.212, 20.238], [7.117, 9.392, 25.728], [4.545, 7.585, 18.855], [1.887, 4.777, 23.898], [0.128, 6.948, 25.146], [7.154, 3.919, 22.144], [7.143, 5.764, 23.399], [0.134, 3.887, 22.435], [1.913, 10.327, 20.894], [0.137, 9.159, 21.638], [5.376, 9.872, 23.867], [9.932, 3.304, 15.785], [1.773, 7.656, 19.514], [3.5, 4.444, 20.017], [8.717, 8.252, 21.342], [5.416, 2.759, 22.778], [1.874, 8.203, 25.008], [8.866, 8.638, 16.862], [8.551, 5.114, 15.808], [9.349, 4.792, 19.867], [8.88, 7.296, 23.201], [8.871, 9.867, 23.882], [2.057, 8.26, 21.39], [1.293, 0.675, 17.173], [8.51, 2.524, 14.706], [8.015, 3.727, 12.469], [1.702, 2.598, 17.808], [3.188, 10.124, 18.558], [5.947, 4.384, 16.263], [0.131, 7.624, 15.129], [3.407, 2.988, 17.099], [6.305, 7.24, 15.98], [7.28, 5.911, 18.301], [1.604, 8.143, 11.818], [1.741, 6.941, 13.139], [5.292, 8.427, 14.865], [8.815, 10.352, 21.034], [4.073, 7.502, 14.235], [7.021, 2.972, 19.436], [9.13, 7.847, 19.476], [0.322, 1.385, 15.954], [5.066, 1.947, 17.094], [7.048, 5.624, 16.528], [0.712, 4.692, 15.109], [5.322, 5.301, 20.211], [4.711, 10.665, 17.406], [1.407, 6.346, 14.947], [3.672, 2.511, 19.606], [2.539, 6.746, 16.308], [5.159, 10.2, 14.283], [1.478, 4.745, 19.63], [0.131, 0.478, 20.839], [6.238, 9.833, 16.874]]}, "run_times": ["melt and quench of 2 cells with the learned potential PET-MAD, 64 runs (174 atoms): 2,381 to 6,620 s each on 4 vCPUs (AMD EPYC, Intel Xeon).", "r²SCAN relaxation, 127 runs (174 atoms): 99 to 1,526 s each on 16 vCPUs (AMD EPYC, Intel Xeon).", "HSE06 single point, 4 runs (174 atoms): 614 to 946 s each on 16 vCPUs (AMD EPYC, Intel Xeon)."]}